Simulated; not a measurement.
{"formula": "GaN", "space_group": "P6_3mc", "property": "relaxed structure and ground state", "method": {"name": "PBE+D3", "program": "dft", "in_general": "The crystal is relaxed with density functional theory in a plane-wave PAW code, using PBE+D3, with spin. That is PBE, a GGA functional, with the D3(BJ) correction for dispersion forces. DFT starts from a learned potential's guess (PET-MAD or PET-OMat) where that lies near the starting structure, and from the starting structure too where the guess goes far. A few collinear magnetic orders are tried wherever a moment survives, and the relaxation keeps the starting symmetry unless such an order lowers it. All this is at 0 K, for perfectly ordered crystals, without zero-point energy, spin–orbit coupling or a Hubbard U."}, "values": {"volume_Å3_per_atom": 11.52, "density_g_per_cm3": 6.03, "formation_energy_eV_per_atom": -0.543, "band_gap_eV": 1.85, "least_direct_gap_eV": 1.85, "magnetic_order": "none"}, "structure": {"cell": {"a": 3.196, "c": 5.208}, "sites": [["Ga", "2b", "1/3", "2/3", 0], ["N", "2b", "1/3", "2/3", 0.3767]], "relaxed_in": "PBE+D3", "starting_structure": "a calculated one from the Materials Project", "before_relaxation": {"space_group": "P6_3mc", "cell": {"a": 3.189, "c": 5.192}, "sites": [["Ga", "2b", "1/3", "2/3", 0], ["N", "2b", "1/3", "2/3", 0.3768]]}}, "notes_on_the_results": {"notes": ["Relaxed GaN: space group P6_3mc, 4 atoms in the primitive cell, 11.52 Å³ per atom, 6.03 g/cm³", "Neighbours: Ga has 4 N (3 at 1.95 and 1 at 1.96 Å) [GaN₄ tetrahedron]. N has 4 Ga (3 at 1.95 and 1 at 1.96 Å). The shortest Ga–Ga distance is 3.19 Å.", "Formation energy: −0.543 eV per atom, from α-Ga (space group Cmce) and N₂ molecules.", "Magnetism: no moments survive from a start with parallel spins.", "Band gap (PBE+D3): 1.85 eV, direct, at Γ."]}, "run_times": {"this_calculation": ["PBE+D3 single point, 2 runs (4 atoms): 3 s (245 k-points, spin-polarised) and 4 s (1,008 k-points) on 4 vCPUs (Intel Xeon).", "PBE+D3 relaxation (4 atoms, 245 k-points, 4 steps): 3 s on 4 vCPUs (Intel Xeon).", "PBE+D3 single point with band energies, 2 runs (4 atoms, 245 k-points): 3 s (bands at 125 k-points) and 3 s (bands at 3 k-points) on 4 vCPUs (Intel Xeon).", "s-dftd3, D3 dispersion energies at several volumes (4 atoms): 1 s on 4 vCPUs (AMD EPYC).", "Together these used 68 vCPU-seconds."]}}